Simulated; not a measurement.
{"formula": "BaTaF7", "space_group": "Pa-3", "property": "dielectric response", "method": {"name": "r²SCAN perturbation theory, at 0 K", "program": "dft", "known_error": "In our tests against measurements, in r²SCAN, electronic permittivities under 5, in transition metals' compounds, were typically 10% off (4 crystals), and static ones under 20 were 4% off (85, mostly measured at room temperature)."}, "notes": ["The indices and the reflectance, at normal incidence, hold well below the gap and above the vibrations, and the polarisability is by Clausius and Mossotti's relation.", "Tensors have x along a and y in the plane of a and b, and a Born tensor is that of the atom at its site's listed position, with a row for each direction of the field. An element's sites are numbered in the structure's order.", "The listed frequencies are harmonic, at Γ and transverse, with each degenerate set given once. Stability away from Γ wasn't calculated.", "The values leave out spin–orbit coupling.", "The remaining notes are on the crystal's structure and ground state.", "The gap of a halide in r²SCAN is typically 25 to 35% too narrow, by our tests."], "caution": "The crystal's structure or ground state is in some doubt; see the notes after the results.", "structure": {"cell": {"a": 9.908}, "sites": [["Ba", "4a", 0, 0, 0], ["Ba", "4b", 0.5, 0.5, 0.5], ["Ta", "8c", 0.2234, 0.2234, 0.2234], ["F", "8c", 0.3358, 0.3358, 0.3358], ["F", "24d", 0.0529, 0.1178, 0.2561], ["F", "24d", 0.1008, 0.1348, 0.7747]], "relaxed_in": "r²SCAN", "starting_structure": "a calculated one from the Materials Project"}, "values": {"static_permittivity": 10.0, "electronic_permittivity": 2.51, "ionic_permittivity": 7.49, "refractive_index": 1.59, "principal_refractive_indices": [1.585, 1.585, 1.585], "birefringence": 0.0, "reflectance_below_the_gap": 0.051, "electronic_polarisability_Å3_per_formula_unit": 9.73, "static_permittivity_tensor": [[10.0, 0, 0], [0, 10.0, 0], [0, 0, 10.0]], "electronic_permittivity_tensor": [[2.51, 0, 0], [0, 2.51, 0], [0, 0, 2.51]], "born_charges_e": [{"site": "Ba1", "mean": 2.86, "tensor": [[2.86, 0.01, 0.08], [0.08, 2.86, 0.01], [0.01, 0.08, 2.86]]}, {"site": "Ba2", "mean": 2.85, "tensor": [[2.85, 0, 0.1], [0.1, 2.85, 0], [0, 0.1, 2.85]]}, {"site": "Ta", "mean": 5.2, "tensor": [[5.2, 0.04, 0.17], [0.17, 5.2, 0.04], [0.04, 0.17, 5.2]]}, {"site": "F1", "mean": -1.09, "tensor": [[-1.09, -0.51, -0.51], [-0.51, -1.09, -0.51], [-0.51, -0.51, -1.09]]}, {"site": "F2", "mean": -1.2, "tensor": [[-1.51, -0.53, 0.17], [-0.53, -1.05, 0.15], [0.22, 0.16, -1.03]]}, {"site": "F3", "mean": -1.12, "tensor": [[-1.12, -0.62, 0.25], [-0.63, -1.37, 0.33], [0.29, 0.34, -0.87]]}], "infrared_active_frequencies_cm-1": [42, 62, 69, 77, 82, 87, 108, 113, 124, 127, 143, 157, 163, 254, 262, 280, 294, 308, 316, 331, 368, 380, 437, 442, 472, 519, 541, 567, 646], "permittivity_that_each_adds": [0.18, 0.08, 2.8, 0.12, 0.19, 0.03, 0.93, 0.41, 0.0, 0.82, 0.0, 0.0, 0.02, 0.05, 0.66, 0.16, 0.01, 0.08, 0.09, 0.02, 0.0, 0.05, 0.03, 0.16, 0.02, 0.26, 0.25, 0.04, 0.01], "other_optical_frequencies_cm-1": [47, 54, 63, 66, 68, 72, 80, 86, 89, 104, 107, 110, 111, 128, 130, 132, 136, 139, 150, 151, 155, 167, 250, 258, 265, 272, 275, 284, 290, 291, 303, 307, 310, 312, 317, 329, 334, 339, 349, 359, 360, 380, 381, 440, 442, 443, 451, 452, 468, 475, 522, 527, 536, 547, 556, 569, 611, 643, 648, 649], "highest_polar_longitudinal_frequency_cm-1": 651}, "ground_state": {"method": "r²SCAN", "program": "dft", "energy_above_hull_meV_per_atom": 0, "magnetic_order": "none"}, "notes_on_the_results": {"notes": ["Of the 7.49 that the ions add to the mean permittivity, 2.80 comes from the vibration at 69 cm⁻¹ (kinetic energy 42% Ba, 42% F and 16% Ta), 0.93 from that at 108 cm⁻¹ (49% Ba, 41% F and 10% Ta) and 0.82 from that at 127 cm⁻¹ (58% Ba and 37% F). The lowest vibration that adds 0.1 or more is at 42 cm⁻¹ (44% Ba, 35% F and 22% Ta), and adds 0.18. The polar vibrations' mean frequency, weighted by what each adds and taken over inverse squares, is 89 cm⁻¹.", "The lowest optical vibration's kinetic energy is 44% Ba, 35% F and 22% Ta, and the highest one's 97% F.", "The structure's symmetry forbids piezoelectricity.", "The remaining notes are on the crystal's structure and ground state.", "Learned potentials relaxed some other structures of this formula and put them higher, and DFT didn't calculate them, so one may still be lower."]}, "run_times": {"this_property": ["r²SCAN DFPT Γ-point phonons, permittivity and Born charges with their ground state (72 atoms, 3×3×3 k-mesh, further k-points of its own for the field's response): 5.8 min on 16 vCPUs (AMD EPYC)."]}}